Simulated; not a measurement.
{"formula": "KCu4AsS4", "space_group": "P2_1", "property": "relaxed structure and ground state", "method": {"name": "rVV10", "program": "VASP 6.6.1", "in_general": "The crystal is relaxed with density functional theory in VASP, a plane-wave PAW code, using rVV10, a nonlocal van der Waals functional, with spin. DFT starts from a learned potential's guess (PET-MAD or PET-OMat) where that lies near the starting structure, and from the starting structure too where the guess goes far. A few collinear magnetic orders are tried wherever a moment survives, and the relaxation keeps the starting symmetry unless such an order lowers it. All this is at 0 K, for perfectly ordered crystals, without zero-point energy, spin–orbit coupling or a Hubbard U. VASP gives the energies, forces and stresses, and our own optimiser moves the atoms and the cell, with the stress corrected for the finite cutoff."}, "values": {"volume_Å3_per_atom": 20.02, "density_g_per_cm3": 4.12, "formation_energy_eV_per_atom": -0.404, "band_gap_eV": 1.16, "least_direct_gap_eV": 1.19, "magnetic_order": "none"}, "structure": {"cell": {"a": 6.551, "b": 6.476, "c": 9.662, "beta": 102.3}, "sites": [["K", "2a", 0.1732, 0, 0.1373], ["Cu", "2a", 0.13, 0.5005, 0.3844], ["Cu", "2a", 0.2058, 0.1528, 0.5391], ["Cu", "2a", 0.421, 0.1228, 0.8788], ["Cu", "2a", 0.4806, 0.8734, 0.51], ["As", "2a", 0.3037, 0.6487, 0.7508], ["S", "2a", 0.0384, 0.4499, 0.603], ["S", "2a", 0.1083, 0.9118, 0.8142], ["S", "2a", 0.3373, 0.4444, 0.952], ["S", "2a", 0.4398, 0.6356, 0.3402]], "relaxed_in": "rVV10", "starting_structure": "a measured one from the Crystallography Open Database", "before_relaxation": {"space_group": "P2_1", "cell": {"a": 6.616, "b": 6.387, "c": 9.557, "beta": 103.38}, "sites": [["K", "2a", 0.1787, 0, 0.1367], ["Cu", "2a", 0.1379, 0.4965, 0.3891], ["Cu", "2a", 0.2065, 0.1414, 0.5634], ["Cu", "2a", 0.426, 0.1211, 0.8755], ["Cu", "2a", 0.4773, 0.8515, 0.5144], ["As", "2a", 0.2947, 0.6365, 0.7478], ["S", "2a", 0.035, 0.4436, 0.6034], ["S", "2a", 0.1169, 0.9042, 0.8069], ["S", "2a", 0.3341, 0.4398, 0.9491], ["S", "2a", 0.4385, 0.6191, 0.3415]]}}, "measured": ["Measured at an unlisted temperature: a = 6.616 Å, b = 6.387 Å, c = 9.557 Å and β = 103.38° (Yao et al., Journal of Solid State Chemistry, 2012; COD 1562758). The relaxed volume is 1.9% larger. In the measured cell, the relaxed fractional coordinates put every atom within 0.24 Å of its measured place."], "notes_on_the_results": {"notes": ["Relaxed KCu₄AsS₄: space group P2_1, 20 atoms in the primitive cell, 20.02 Å³ per atom, 4.12 g/cm³", "Neighbours: K has 7 S at 3.11 to 3.67 Å, 2 Cu at 3.35 and 3.64 Å and 2 As at 3.50 and 3.65 Å [2 more S at 4.26 to 4.30 Å]. Cu1 has 4 S (3 at 2.27 to 2.34 and 1 at 3.12 Å) and 3 Cu (1 at 2.66, 1 at 2.67 and 1 at 2.69 Å) [CuS₄, with angles of 86 to 128°; 1 more S at 3.74 Å]. Cu2 has 3 S (1 at 2.29, 1 at 2.36 and 1 at 2.37 Å) and 4 Cu at 2.61 to 2.69 Å. Cu3 has 4 S at 2.30 to 2.48 Å [CuS₄ tetrahedron, angles 104 to 114°]. Cu4 has 2 S at 2.22 Å (170° apart), 3 Cu (1 at 2.61, 1 at 2.63 and 1 at 2.67 Å) and 1 As at 3.17 Å [1 more As at 3.61 Å]. As has 3 S (1 at 2.29, 1 at 2.32 and 1 at 2.38 Å), 2 Cu at 3.17 and 3.34 Å and 1 K at 3.50 Å. S1 has 4 Cu (3 at 2.29 to 2.36 and 1 at 3.12 Å), 1 As at 2.38 Å and 1 K at 3.13 Å. S2 has 2 Cu at 2.27 and 2.43 Å, 1 As at 2.29 Å and 2 K at 3.11 and 3.33 Å. S3 has 2 Cu at 2.30 and 2.33 Å, 1 As at 2.32 Å and 3 K (1 at 3.29, 1 at 3.51 and 1 at 3.67 Å). S4 has 5 Cu at 2.22 to 2.48 Å and 1 K at 3.32 Å.", "DFT ends in this structure both from the starting structure and from a learned potential's guess.", "Formation energy: −0.404 eV per atom, from bcc K (space group Im-3m), fcc Cu (space group Fm-3m), grey As (space group R-3m) and orthorhombic S₈ (space group Fddd).", "Magnetism: no moments survive from a start with parallel spins.", "Band gap (rVV10): 1.16 eV, indirect, from a point near k = (0.14, 0.03, −0.13) to the zone-boundary point k = (0, 0, 0.5). The least direct gap is 1.19 eV, at a point near k = (0.18, 0, −0.27). Here k is in the reciprocal axes of the conventional cell."]}, "run_times": {"this_calculation": ["VASP, rVV10 single point, 3 runs (20 atoms): from 57 s (12 k-points, spin-polarised, light settings) to 1.9 min (48 k-points) on 32 vCPUs (AMD EPYC), summing to 4.0 min.", "The learned potential PET-OMat, finite-difference Hessian to precondition DFT's relaxation, 2 runs (20 atoms): 11 to 13 s each on 4 vCPUs (AMD EPYC).", "VASP, rVV10 relaxation, 2 runs (20 atoms, 12 k-points): 3.8 min (5 steps) and 5.9 min (8 steps) on 32 vCPUs.", "VASP, rVV10 single point with band energies (20 atoms, 24 k-points, bands at 117 k-points): 7.0 min on 32 vCPUs (AMD EPYC).", "Together these used 11 vCPU-hours."]}}